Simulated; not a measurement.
{"formula": "Pt2Zn13", "space_group": "P-1", "property": "Bader charges", "method": {"name": "r²SCAN, with Bader's analysis of the density", "program": "our DFT code", "known_error": "In our tests on over 100 crystals, our DFT code's and VASP's mean charges of an element differed by 0.01 e in the median, and by about 0.3 e at most, in perchlorates, where our DFT code's match a calculation with all the electrons."}, "notes": ["Sites are numbered by element in the order of the structure's list, and are given only where an element's atoms differ by 0.05 e or more.", "A Bader charge is not an oxidation state: in a salt it's usually smaller, and in an alloy it also counts how the atoms share the space.", "Our own script averages the atoms' charges, and gives any maximum of the density on a bond between two like atoms of a non-metal or metalloid to those atoms.", "Electrons between the atoms, as in an electride, count as an atom's unless the density has a maximum there.", "The values leave out spin–orbit coupling."], "caution": "The crystal's structure or ground state is in some doubt; see the notes after the results.", "structure": {"cell": {"a": 5.185, "b": 6.602, "c": 6.76, "alpha": 95.01, "beta": 105.45, "gamma": 100.55}, "sites": [["Pt", "2i", 0.2829, 0.1507, 0.3737], ["Zn", "1a", 0, 0, 0], ["Zn", "2i", 0.0238, 0.6102, 0.8542], ["Zn", "2i", 0.105, 0.248, 0.7164], ["Zn", "2i", 0.2712, 0.535, 0.5205], ["Zn", "2i", 0.2433, 0.9032, 0.6655], ["Zn", "2i", 0.4526, 0.3147, 0.0804], ["Zn", "2i", 0.3688, 0.7668, 0.2309]], "relaxed_in": "r²SCAN", "starting_structure": "a calculated one from the Alexandria database"}, "values": {"mean_charges_e": {"Pt": -1.1, "Zn": 0.17}, "charges_of_unlike_sites_e": {"Zn1": 0.31, "Zn2": 0.06, "Zn3": 0.09, "Zn4": 0.19, "Zn5": 0.33, "Zn6": 0.1, "Zn7": 0.18}, "mean_basin_volumes_Å3": {"Pt": 20.4, "Zn": 13.6}}, "ground_state": {"method": "r²SCAN", "program": "our DFT code", "energy_above_hull_meV_per_atom": 51, "magnetic_order": "none"}, "notes_on_the_results": {"notes": ["The remaining notes are on the crystal's structure and ground state.", "The crystal's relaxation moved far from the starting structure.", "Started from a learned potential's guess instead, DFT relaxes the crystal into another form, with space group P-1 and 14.90 Å³ per atom, which is 7 meV per atom lower, and which the energy above the hull doesn't count."]}, "run_times": {"this_property": ["Our DFT code, r²SCAN single point with Bader charges (15 atoms, 480 k-points): 70 s on 16 vCPUs (Intel Xeon)."]}}